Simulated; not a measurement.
{"formula": "Tl4HgBr6", "space_group": "P4/mnc", "property": "band gap", "method": {"name": "HSE06, without phonons or spin–orbit coupling, but for the values that name the coupling", "program": "dft", "known_error": "In our tests on 150 semiconductors to which it gave 1 to 4 eV, HSE06 missed the measured gap by 0.3 eV on average, and was up to about 1 eV too narrow in ionic ones."}, "notes": ["The change that spin–orbit coupling makes to the gap is from HSE06 made self-consistent with it.", "In our tests on five halides of Tl or Pb, HSE06's gap with the coupling was 0.4 to 1.0 eV narrower than the measured one."], "structure": {"cell": {"a": 8.805, "c": 8.795}, "sites": [["Tl", "8g", 0.1457, 0.6457, 0.25], ["Hg", "2a", 0, 0, 0], ["Br", "4e", 0, 0, 0.2899], ["Br", "8h", 0.1443, 0.3199, 0]], "relaxed_in": "r²SCAN+rVV10", "starting_structure": "a measured one from the Crystallography Open Database"}, "values": {"band_gap_eV": 2.52, "gap_type": "direct", "valence_top_at": "Γ", "conduction_bottom_at": "Γ", "least_direct_gap_eV": 2.52, "band_gap_with_spin_orbit_eV": 2.5, "least_direct_gap_with_spin_orbit_eV": 2.5}, "ground_state": {"method": "r²SCAN+rVV10", "program": "dft", "energy_above_hull_meV_per_atom": 0, "band_gap_eV": 1.93, "band_gap_with_spin_orbit_eV": 1.92, "magnetic_order": "none"}, "run_times": {"this_property": ["HSE06 single point with band energies (22 atoms, 3×3×3 k-mesh, bands at 4 k-points): 43 s on 32 vCPUs (AMD EPYC).", "HSE06 single point (22 atoms, 8 k-points): 21 s on 16 vCPUs (AMD EPYC).", "HSE06+SOC single point (22 atoms, 8 k-points): 57 s on 32 vCPUs (AMD EPYC).", "Together these used 59 vCPU-minutes."]}}